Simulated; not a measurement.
{"formula": "Ba3SrO4", "space_group": "Cmmm", "property": "surface energy and band edges", "of": {"face": "(1 3 0)", "termination": "half a plane of BaSr, with O at 0.79 Å beneath it as cut"}, "method": {"name": "r²SCAN on a slab, with HSE06 for the band edges that are marked so", "program": "dft", "known_error": "In our tests on ten faces, ionisation energies were on average 0.4 eV off in HSE06 and 0.8 in r²SCAN, and up to 1.1 and 1.7 too low (MgO), and seven faces' affinities 0.3 and 0.4 eV off on average, and up to 0.9 and 1.2; the surface energy is untested."}, "notes": ["The cut leaves half of one plane on each side, and a face that ends in a whole plane can have very different values.", "The cut breaks 14.2 Ba–O (2.73 to 2.79 Å) and 6.1 Sr–O (2.66 to 2.68 Å) bonds per nm², for the two new faces together.", "The slab is bare and stoichiometric. A learned potential (PET-OMat) chose its cut and starting positions, from which r²SCAN relaxed it, with its middle held. A reconstruction may have been missed.", "The remaining notes are on the crystal's structure and ground state.", "The gap in r²SCAN is typically 20 to 30% too narrow, by our tests."], "structure": {"cell": {"a": 7.719, "b": 10.903, "c": 3.853}, "sites": [["Ba", "2a", 0, 0, 0], ["Ba", "4f", 0.25, 0.25, 0.5], ["Sr", "2b", 0.5, 0, 0], ["O", "4h", 0.2595, 0, 0.5], ["O", "4i", 0, 0.2559, 0]], "relaxed_in": "r²SCAN", "starting_structure": "a calculated one from the Alexandria database", "slab": {"atoms": 96, "thickness_A": 19.7, "surface_cell": {"a": 7.71, "b": 12.8, "gamma": 90.0}}}, "values": {"surface_energy_J_per_m2": 0.73, "ionisation_energy_eV": 2.49, "electron_affinity_eV": 0.06, "ionisation_energy_hse06_eV": 3.06, "electron_affinity_hse06_eV": -0.33, "tensile_surface_stress_averaged_over_directions_N_per_m": 0.1, "outer_atoms_move_out_from_slab_middle_A": {"Sr": -0.17, "Ba": -0.2}}, "ground_state": {"method": "r²SCAN", "program": "dft", "energy_above_hull_meV_per_atom": 24, "magnetic_order": "none"}, "notes_on_the_results": {"notes": ["The slab's lowest empty level lies 0.6 eV below the crystal's conduction band. It isn't counted as a state of the face, since it is bound by under 0.7 eV, if at all, and so probably spreads into the vacuum.", "Another cut of this face gives 0.67 J/m²."]}, "run_times": {"this_property": ["The learned potential PET-OMat, first guess at the structure, which DFT may not use (8 atoms): 14 s on 4 vCPUs (Intel Xeon).", "The learned potential PET-OMat, screening and relaxations of candidate slabs, 3 runs (at most 128 atoms): from 28 s (1 face) to 2.3 min (13 faces) on 16 vCPUs, summing to 3.7 min.", "r²SCAN relaxation in a fixed cell, 8 runs (cell with vacuum): from 14 s (32 atoms, 9 k-points, 5 steps) to 2.2 min (96 atoms, 6 k-points, 6 steps) on 16 vCPUs, summing to 8.0 min.", "r²SCAN single point, 9 runs: from 6 s (8 atoms, 81 k-points) to 54 s (32 atoms, 18 k-points, cell with vacuum) on 4 vCPUs (AMD EPYC), summing to 4.2 min.", "r²SCAN single point, 7 runs (cell with vacuum): from 14 s (64 atoms, 2 k-points) to 68 s (96 atoms, 6 k-points) on 16 vCPUs, summing to 4.5 min.", "r²SCAN single point with band energies, 4 runs (cell with vacuum): from 33 s (48 atoms, 9 k-points, bands at 13 k-points) to 3.0 min (96 atoms, 6 k-points, bands at 14 k-points) on 16 vCPUs, summing to 7.2 min.", "r²SCAN single point with band energies, 2 runs (8 atoms, 54 k-points, bands at 1 k-point): 7 to 8 s each on 4 vCPUs (AMD EPYC).", "HSE06 single point with band energies (8 atoms, 54 k-points, bands at 1 k-point): 13 s on 16 vCPUs (AMD EPYC).", "HSE06 single point, 2 runs (cell with vacuum): 4.0 min (24 atoms, 8 k-points) and 7.5 min (32 atoms, 4 k-points) on 16 vCPUs (AMD EPYC).", "HSE06 single point, 2 runs (64 atoms, 2 k-points, cell with vacuum): 10 to 11 min each on 32 vCPUs (AMD EPYC).", "Together these used 21 vCPU-hours.", "These runs were for 4 cuts of its faces together."]}}